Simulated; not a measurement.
{"formula": "PuPb3", "space_group": "Pm-3m", "property": "orbital make-up of the electronic states", "method": {"name": "r²SCAN, with Löwdin's projections of the states", "program": "our DFT code", "known_error": "In our tests on 61 crystals, our DFT code and VASP agreed within 0.05 eV on a centre and 1 point on a share nine times in ten, but another choice of orbitals often changes a share by 10 to 60% of itself, and typically moves a centre by 0.1 eV, or by 0.3 for an early metal's d and 0.7 for a metal's p."}, "notes": ["Our DFT code projects the states on free atoms' orbitals, made orthogonal by Löwdin's method, and our own script averages over energy, so counts and shares are approximate.", "A shell's centre is the mean energy of the middle 80% of its filled states, over all its element's atoms, and its marks are the means around their 10% and 90% points. Its count includes its share of the bonds, so a formally empty shell has one too.", "Energies are from the Fermi level, and states are counted down to −12 eV, or −17 for Pu 6d, Pb 6s and Pb 6p. A shell may have gaps between its marks, so its centre is a mean and needn't be a level. Weight in a distant band can pull a mark far out, and the centre too.", "In reality the 5f states of Pu are much changed by spin–orbit coupling and by correlation, which are left out, so their figures are only a rough guide.", "Densities of states are of both spins, and are converged to about 5%, except beside narrow peaks and in dips. Those at the Fermi level are averaged over about 0.1 eV, so beside a steep edge they take in its tail.", "The rest of the states lies in shells that aren't named, such as most elements' outer s, or in no orbital, as between the atoms. Most metals' empty p shells aren't projected on, so their neighbours' counts and shares take in part of that weight.", "The d shell of Pu is wide enough to take in part of the neighbours' states, so its weight in the filled states and at the Fermi level can be too high.", "These states are calculated without spin–orbit coupling, which would split Pb 6p.", "The remaining notes are on the crystal's structure and ground state.", "A partly filled 5f shell has several states in r²SCAN, and a calculation can end in one that is up to 0.1 eV per atom above the lowest, with another gap and another ranking of the magnetic orders. In our tests, r²SCAN's volumes for metals with moments on plutonium ran from 6% too small to 10% too large.", "The ground state's moments on plutonium are the spins alone, without the orbital moments that spin–orbit coupling brings. The real moments on plutonium, and their order, may be quite different, and in many such metals they vanish.", "DFT can miss strong correlation in the 5f bands of plutonium, so the real states at the Fermi level may be quite different.", "r²SCAN can give a metal moments that are too large, or that the real one lacks, and can choose the wrong order."], "structure": {"cell": {"a": 4.863}, "sites": [["Pu", "1a", 0, 0, 0], ["Pb", "3c", 0, 0.5, 0.5]], "relaxed_in": "r²SCAN", "starting_structure": "a measured one from the Crystallography Open Database"}, "values": {"filled_shells": {"Pu 6d": {"electrons_per_atom": 2.3, "centre_eV": -3.39, "lower_mark_eV": -9.1, "upper_mark_eV": -0.7}, "Pu 5f": {"electrons_per_atom": 5.6, "centre_eV": -0.86, "lower_mark_eV": -1.4, "upper_mark_eV": -0.3}, "Pb 6s": {"electrons_per_atom": 1.6, "centre_eV": -8.46, "lower_mark_eV": -10.5, "upper_mark_eV": -4.4}, "Pb 6p": {"electrons_per_atom": 2.2, "centre_eV": -2.46, "lower_mark_eV": -7.1, "upper_mark_eV": -0.7}}, "states_at_the_fermi_level_per_eV_per_atom": 1.18, "mean_states_per_eV_per_atom_in_ranges_from_the_fermi_level": {"−1.5 to 0 eV": 1.36, "−0.3 to 0 eV": 0.89, "0 to 0.3 eV": 0.94, "0 to 1.5 eV": 0.73}, "shares_at_the_fermi_level_percent": {"Pu 5f": 64, "Pb 6p": 24, "Pu 6d": 8, "Pb 6s": 3, "the rest": 1}, "states_at_the_fermi_level_per_eV_per_atom_of_its_element": {"Pu 6d": 0.39, "Pu 5f": 3.02, "Pb 6s": 0.043, "Pb 6p": 0.37}}, "ground_state": {"method": "r²SCAN", "program": "our DFT code", "energy_above_hull_meV_per_atom": 0, "magnetic_order": "antiferromagnetic"}, "notes_on_the_results": {"notes": ["Within 1.5 eV of the Fermi level the density of states, per eV and atom and averaged over about 0.1 eV, is highest (2.11) at −1.25 eV. It stays above half of that from −1.43 to −0.38 eV. Within 1.5 eV of the Fermi level it is lowest (0.57) at +0.75 eV."]}, "run_times": {"this_property": ["Our DFT code, r²SCAN single point with density of states (8 atoms, 196 k-points, 1,372-point k-mesh for the density of states, spin-polarised): 21 s on 16 vCPUs (AMD EPYC)."]}}